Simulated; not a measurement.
{"formula": "HfNbGeC", "space_group": "P-3m1", "property": "Bader charges", "method": {"name": "r²SCAN, with Bader's analysis of the density", "program": "our DFT code", "known_error": "In our tests on over 100 crystals, our DFT code's and VASP's mean charges of an element differed by 0.01 e in the median, and by about 0.3 e at most, in perchlorates, where our DFT code's match a calculation with all the electrons."}, "notes": ["Sites are numbered by element in the order of the structure's list, and are given only where an element's atoms differ by 0.05 e or more.", "A Bader charge is not an oxidation state: in a salt it's usually smaller, and in an alloy it also counts how the atoms share the space.", "Our own script averages the atoms' charges, and gives any maximum of the density on a bond between two like atoms of a non-metal or metalloid to those atoms.", "Electrons between the atoms, as in an electride, count as an atom's unless the density has a maximum there.", "The values leave out spin–orbit coupling."], "structure": {"cell": {"a": 3.27, "c": 13.025}, "sites": [["Hf", "2d", "1/3", "2/3", 0.0972], ["Nb", "2d", "1/3", "2/3", 0.4116], ["Ge", "2d", "1/3", "2/3", 0.7417], ["C", "1a", 0, 0, 0], ["C", "1b", 0, 0, 0.5]], "relaxed_in": "r²SCAN", "starting_structure": "a calculated one from the Open Quantum Materials Database"}, "values": {"mean_charges_e": {"Hf": 1.71, "Nb": 1.38, "Ge": -1.04, "C": -2.05}, "charges_of_unlike_sites_e": {"C1": -2.22, "C2": -1.87}, "mean_basin_volumes_Å3": {"Hf": 12.9, "Nb": 13.2, "Ge": 21.5, "C": 12.7}}, "ground_state": {"method": "r²SCAN", "program": "our DFT code", "energy_above_hull_meV_per_atom": 55, "magnetic_order": "none"}, "run_times": {"this_property": ["Our DFT code, r²SCAN single point with Bader charges (8 atoms, 900 k-points): 28 s on 4 vCPUs (AMD EPYC)."]}}